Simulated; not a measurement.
{"formula": "CuInO2", "space_group": "R-3m", "property": "relaxed structure and ground state", "method": {"name": "vdW-DF2", "program": "VASP 6.6.1", "in_general": "The crystal is relaxed with density functional theory in VASP, a plane-wave PAW code, using vdW-DF2, a nonlocal van der Waals functional, with spin. DFT starts from a learned potential's guess (PET-MAD or PET-OMat) where that lies near the starting structure, and from the starting structure too where the guess goes far. A few collinear magnetic orders are tried wherever a moment survives, and the relaxation keeps the starting symmetry unless such an order lowers it. All this is at 0 K, for perfectly ordered crystals, without zero-point energy, spin–orbit coupling or a Hubbard U. VASP gives the energies, forces and stresses, and our own optimiser moves the atoms and the cell, with the stress corrected for the finite cutoff."}, "structure": {"cell": {"a": 3.427, "c": 17.783}, "sites": [["Cu", "3a", 0, 0, 0], ["In", "3b", 0, 0, 0.5], ["O", "6c", 0, 0, 0.1058]], "relaxed_in": "vdW-DF2", "starting_structure": "a measured one from the Crystallography Open Database", "before_relaxation": {"space_group": "R-3m", "cell": {"a": 3.292, "c": 17.388}, "sites": [["Cu", "3a", 0, 0, 0], ["In", "3b", 0, 0, 0.5], ["O", "6c", 0, 0, 0.1061]]}}, "values": {"volume_Å3_per_atom": 15.07, "density_g_per_cm3": 5.8, "formation_energy_eV_per_atom": -1.352, "band_gap_eV": 0.13, "least_direct_gap_eV": 0.44, "magnetic_order": "none"}, "measured": ["Measured at an unlisted temperature: a = 3.292 Å and c = 17.388 Å (Shimode et al., Journal of Solid State Chemistry 151, 16, 2000; COD 1521924). The relaxed volume is 10.8% larger. In the measured cell, the relaxed fractional coordinates put every atom within 0.01 Å of its measured place."], "notes_on_the_results": {"notes": ["Relaxed CuInO₂: space group R-3m, 4 atoms in the primitive cell, 15.07 Å³ per atom, 5.80 g/cm³", "Neighbours: Cu has 2 O at 1.88 Å (180° apart). In has 6 O at 2.26 Å [InO₆ octahedron, angles 81 to 99°]. O has 1 Cu at 1.88 Å and 3 In at 2.26 Å. The shortest Cu–Cu distance is 3.43 Å, In–In 3.43 Å and Cu–In 3.56 Å.", "Formation energy: −1.352 eV per atom, from fcc Cu (space group Fm-3m), tetragonal In (space group I4/mmm) and O₂ molecules.", "Magnetism: no moments. No lower state came from starting with parallel or opposed spins.", "Band gap (vdW-DF2): 0.13 eV, indirect, from a point near k = (0.32, 0.36, 0.5) to Γ. The least direct gap is 0.44 eV, at Γ. Here k is in the reciprocal axes of the conventional cell."]}, "run_times": {"this_calculation": ["VASP, vdW-DF2 single point, 6 runs: from 17 s (4 atoms, 81 k-points, spin-polarised, light settings) to 52 s (8 atoms, 100 k-points, spin-polarised, light settings) on 16 vCPUs, summing to 2.6 min.", "The learned potential PET-OMat, finite-difference Hessian to precondition DFT's relaxation (4 atoms): 9 s on 4 vCPUs (AMD EPYC).", "VASP, vdW-DF2 relaxation (4 atoms, 196 k-points, 3 steps): 57 s on 16 vCPUs (Intel Xeon).", "VASP, vdW-DF2 single point with band energies (4 atoms, 392 k-points, bands at 241 k-points): 60 s on 16 vCPUs (AMD EPYC).", "Together these used 74 vCPU-minutes."]}}